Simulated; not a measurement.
{"formula": "Cs2Mg(SeO3)2", "space_group": "R-3m", "property": "refractive index and optical absorption", "method": {"name": "r²SCAN by independent particles, moved to HSE06's gap, without excitons, local fields, phonons or spin–orbit coupling", "program": "dft", "known_error": "In our tests on 54 crystals with direct gaps over 1.2 eV, it missed the refractive index measured below the gap by 3% on average, while Abbe numbers were about a quarter too high, and absorption near the edge was often only half the measured."}, "notes": ["Local fields, which are strong in a molecule or a molecular ion, would lower the index most along its bonds, and can halve the birefringence.", "Coordinates of k are in the reciprocal axes of the conventional cell.", "The remaining notes are on the crystal's structure and ground state.", "The gap in r²SCAN is typically 20 to 30% too narrow, by our tests."], "values": {"refractive_index_at_long_wavelengths": 1.78, "electronic_permittivity": 3.16, "refractive_index_at_589_nm": 1.8, "refractive_index_at_589_nm_by_polarisation": {"across c": 1.85, "along c": 1.72}, "birefringence_at_long_wavelengths": 0.117, "birefringence_at_589_nm": 0.126, "abbe_number": 43, "onset_of_direct_absorption_at_1_per_μm_eV": 6.02, "onset_above_band_gap_eV": 0.02, "onset_of_direct_absorption_at_10_per_μm_eV": 6.03, "direct_absorption_at_589_nm_per_μm": 0, "efficiency_of_an_ideal_solar_cell_0.5_μm_thick_by_direct_absorption_percent": 0.0}, "structure": {"cell": {"a": 5.641, "c": 21.079}, "sites": [["Cs", "6c", 0, 0, 0.2006], ["Mg", "3a", 0, 0, 0], ["Se", "6c", 0, 0, 0.363], ["O", "18h", 0.1587, 0.8413, 0.6033]], "relaxed_in": "r²SCAN", "starting_structure": "a calculated one, made by putting other elements into a structure from the Materials Project or the Crystallography Open Database and relaxing it with the learned potential PET-OMat"}, "ground_state": {"method": "r²SCAN", "program": "dft", "energy_above_hull_meV_per_atom": 0, "magnetic_order": "none"}, "notes_on_the_results": {"notes": ["Every transition is moved up by 0.93 eV, which makes the least direct gap 6.02 eV, as in HSE06. That is also its band gap, to within 0.02 eV.", "The transition across r²SCAN's least direct gap, at a point near k = (0.29, 0.33, 0.33), is weak: its Kane energy 2|p|²/m is 0.28 eV, as a mean over polarisations (0.38 across c and 0.09 along c). The first transition at that point whose mean Kane energy is 1 eV or more lies 1.05 eV higher. But absorption is strong just above that gap, so the transition across the least direct gap doesn't describe the edge.", "Up to 13 eV, the mean ε₂, smoothed by 0.1 eV, has 5 peaks, of which the lowest in energy and the most prominent are 3.2 at 6.7 eV, 3.0 at 7.7 eV, 4.0 at 10.8 eV and 3.2 at 12.6 eV.", "The onsets share the error of HSE06's gap. In our tests on crystals other than halides to which it gave 4 to 6 eV, HSE06 missed 14 measured band gaps by 0.4 eV on average, nearly always too narrow, and 28 edges of absorption by as much, either way."]}, "run_times": {"this_property": ["HSE06 single point with band energies (11 atoms, 36 k-points, bands at 5 k-points): 14 s on 16 vCPUs (AMD EPYC).", "r²SCAN single point with independent-particle optics (11 atoms, 108 k-points, 88 bands, k·p interpolation between the k-points): 30 s on 4 vCPUs (Intel Xeon).", "r²SCAN single point with independent-particle optics (11 atoms, 108 k-points, 1 k-point for the optics, 24 empty bands): 13 s on 4 vCPUs (Intel Xeon).", "Together these used 6.6 vCPU-minutes."]}}